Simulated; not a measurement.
{"formula": "BaPd3O4", "space_group": "Pm-3n", "property": "orbital make-up of the electronic states", "method": {"name": "r²SCAN, with Löwdin's projections of the states", "program": "our DFT code", "known_error": "In our tests on 61 crystals, our DFT code and VASP agreed within 0.05 eV on a centre and 1 point on a share nine times in ten, but another choice of orbitals often changes a share by 10 to 60% of itself, and typically moves a centre by 0.1 eV, or by 0.3 for an early metal's d and 0.7 for a metal's p."}, "notes": ["Our DFT code projects the states on free atoms' orbitals, made orthogonal by Löwdin's method, and our own script averages over energy, so counts and shares are approximate.", "A shell's centre is the mean energy of the middle 80% of its filled states, over all its element's atoms, and its marks are the means around their 10% and 90% points. Its count includes its share of the bonds, so a formally empty shell has one too.", "What a shell has below the lowest energy that is counted, as in the 2s bands of N, O and F, is left out, so its count can be short.", "Energies are from the Fermi level, and states are counted down to −12 eV, or −17 for Ba 5p. A shell may have gaps between its marks, so its centre is a mean and needn't be a level. Weight in a distant band can pull a mark far out, and the centre too.", "Densities of states are of both spins, and are converged to about 5%, except beside narrow peaks and in dips. Those at the Fermi level are averaged over about 0.1 eV, so beside a steep edge they take in its tail.", "The rest of the states lies in shells that aren't named, such as most elements' outer s, or in no orbital, as between the atoms. Most metals' empty p shells aren't projected on, so their neighbours' counts and shares take in part of that weight.", "The empty d shell of Ba is projected on for the shares, and not for the counts.", "The d shell of Ba is wide enough to take in part of the neighbours' states, so its weight at the Fermi level can be too high.", "These states are calculated without spin–orbit coupling, which would split Ba 5p."], "caution": "The crystal's structure or ground state is in some doubt; see the notes after the results.", "structure": {"cell": {"a": 5.974}, "sites": [["Ba", "2a", 0, 0, 0], ["Pd", "6c", 0.25, 0, 0.5], ["O", "8e", 0.25, 0.25, 0.25]], "relaxed_in": "r²SCAN", "starting_structure": "a calculated one from the Alexandria database"}, "values": {"filled_shells": {"Ba 5p": {"electrons_per_atom": 5.8, "centre_eV": -10.34, "lower_mark_eV": -11.1, "upper_mark_eV": -5.8}, "Pd 4d": {"electrons_per_atom": 8.7, "centre_eV": -2.63, "lower_mark_eV": -5.5, "upper_mark_eV": -0.9}, "O 2p": {"electrons_per_atom": 5.0, "centre_eV": -3.86, "lower_mark_eV": -6.2, "upper_mark_eV": -1.0}}, "states_at_the_fermi_level_per_eV_per_atom": 0.15, "mean_states_per_eV_per_atom_in_ranges_from_the_fermi_level": {"−1.5 to 0 eV": 0.88, "−0.3 to 0 eV": 0.21, "0 to 0.3 eV": 0.12, "0 to 1.5 eV": 0.28}, "shares_at_the_fermi_level_percent": {"Pd 4d": 74, "O 2p": 19, "the rest": 6}, "states_at_the_fermi_level_per_eV_per_atom_of_its_element": {"Ba 5d": 0.004, "Pd 4d": 0.3, "O 2p": 0.06}}, "ground_state": {"method": "r²SCAN", "program": "our DFT code", "energy_above_hull_meV_per_atom": 46, "magnetic_order": "none"}, "notes_on_the_results": {"notes": ["Within 1.5 eV of the Fermi level the density of states, per eV and atom and averaged over about 0.1 eV, is highest (1.56) at −1.10 eV. It stays above half of that from −1.53 to −0.88 eV, which reaches beyond those 1.5 eV. Within 1.5 eV of the Fermi level it is lowest (0.092) at +0.20 eV.", "The remaining notes are on the crystal's structure and ground state.", "The ground state's bands, in r²SCAN, touch or overlap only slightly, and that functional can close a real gap."]}, "run_times": {"this_property": ["Our DFT code, r²SCAN single point with density of states, 2 runs (16 atoms, 6×6×6 k-mesh, 11×11×11 k-mesh for the density of states): 20 to 22 s each on 16 vCPUs (Intel Xeon).", "Of these, the runs added for the analysis of the shells (methods run: r²SCAN) used 5.3 vCPU-minutes.", "Of these, the runs added for the analysis of the Fermi level (methods run: r²SCAN) used 5.9 vCPU-minutes.", "A calculation may also rest on runs that weren't added for it."]}}